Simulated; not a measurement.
{"formula": "Nb2Rh2GaSb", "space_group": "I-42d", "property": "orbital make-up of the electronic states", "method": {"name": "r²SCAN, with Löwdin's projections of the states", "program": "our DFT code", "known_error": "In our tests on 61 crystals, our DFT code and VASP agreed within 0.05 eV on a centre and 1 point on a share nine times in ten, but another choice of orbitals often changes a share by 10 to 60% of itself, and typically moves a centre by 0.1 eV, or by 0.3 for an early metal's d and 0.7 for a metal's p."}, "notes": ["Our DFT code projects the states on free atoms' orbitals, made orthogonal by Löwdin's method, and our own script averages over energy, so counts and shares are approximate.", "A shell's centre is the mean energy of the middle 80% of its filled states, over all its element's atoms, and its marks are the means around their 10% and 90% points. Its count includes its share of the bonds, so a formally empty shell has one too.", "Energies are from the valence-band top, and states are counted down to −12 eV, or −17 for Nb 4d, Ga 4s, Ga 4p, Sb 5s and Sb 5p. A shell may have gaps between its marks, so its centre is a mean and needn't be a level. Weight in a distant band can pull a mark far out, and the centre too.", "The shares of the highest filled and the lowest empty state are means over any states that are degenerate with them. Those within 0.3 eV can differ, since a flatter band nearby can outweigh that state.", "The rest of the states lies in shells that aren't named, such as most elements' outer s, or in no orbital, as between the atoms. Most metals' empty p shells aren't projected on, so their neighbours' counts and shares take in part of that weight.", "These states are calculated without spin–orbit coupling, which would split Sb 5p.", "The remaining notes are on the crystal's structure and ground state.", "In an intermetallic compound, boride, carbide or silicide of a transition metal, the gap in r²SCAN can be too wide as well as too narrow."], "structure": {"cell": {"a": 6.069, "c": 12.111}, "sites": [["Nb", "8c", 0, 0, 0.2441], ["Rh", "8d", 0.2461, 0.25, 0.125], ["Ga", "4a", 0, 0, 0], ["Sb", "4b", 0, 0, 0.5]], "relaxed_in": "r²SCAN", "starting_structure": "a calculated one from the Open Quantum Materials Database"}, "values": {"filled_shells": {"Nb 4d": {"electrons_per_atom": 4.1, "centre_eV": -2.21, "lower_mark_eV": -5.2, "upper_mark_eV": -0.5}, "Rh 4d": {"electrons_per_atom": 8.2, "centre_eV": -3.19, "lower_mark_eV": -4.8, "upper_mark_eV": -1.7}, "Ga 4s": {"electrons_per_atom": 1.2, "centre_eV": -6.43, "lower_mark_eV": -7.4, "upper_mark_eV": -2.3}, "Ga 4p": {"electrons_per_atom": 2.4, "centre_eV": -2.18, "lower_mark_eV": -4.6, "upper_mark_eV": -0.4}, "Sb 5s": {"electrons_per_atom": 1.4, "centre_eV": -10.38, "lower_mark_eV": -10.9, "upper_mark_eV": -5.9}, "Sb 5p": {"electrons_per_atom": 3.4, "centre_eV": -3.76, "lower_mark_eV": -5.4, "upper_mark_eV": -0.9}}, "shares_within_0.3_eV_of_the_valence_band_top_percent": {"Ga 4p": 44, "Nb 4d": 28, "Rh 4d": 13, "Sb 5p": 10, "the rest": 5}, "shares_within_0.3_eV_of_the_conduction_band_bottom_percent": {"Nb 4d": 89, "Rh 4d": 3, "Sb 5p": 3, "Ga 4p": 2, "the rest": 3}, "shares_of_the_highest_filled_state_percent": {"Ga 4p": 54, "Rh 4d": 16, "Sb 5p": 14, "Nb 4d": 11, "the rest": 5}, "shares_of_the_lowest_empty_state_percent": {"Nb 4d": 97, "Rh 4d": 1, "the rest": 2}}, "ground_state": {"method": "r²SCAN", "program": "our DFT code", "energy_above_hull_meV_per_atom": 3, "magnetic_order": "none"}, "run_times": {"this_property": ["Our DFT code, r²SCAN single point with density of states (12 atoms, 6×6×6 k-mesh, 10×10×10 k-mesh for the density of states): 32 s on 16 vCPUs (AMD EPYC)."]}}